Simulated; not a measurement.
{"property": "adsorption energy", "adsorbate": "SiHCl3", "adsorbate_name": "trichlorosilane", "adsorbate_formula": "HCl3Si", "surface": "θ-TaN(0001), with a full layer of NH in the places of the next N", "series": ["Adsorption of the chlorosilanes on θ-TaN(0001), with a full layer of NH in the places of the next N, changing the number of Cl", "Adsorption of SiHCl3 on NHx-ended nitrides, changing the nitride"], "definition": "The energy of the slab with one adsorbate, less those of the relaxed clean slab and the free adsorbate, so that a negative one means binding. It has no zero-point, thermal or spin–orbit term.", "method": "Plane-wave PAW DFT, with a dipole correction and Gaussian smearing of 0.2 eV, extrapolated to none. r²SCAN+rVV10 relaxed the slabs at a cutoff of 570 eV with a shifted 2×2 mesh, and their energies are single points with a shifted 3×3 mesh. rev-vdW-DF2 and vdW-DF2 each relaxed the lowest structure and its references again, with no search of its own (so a looser form may be lower in it) and with the slab scaled to its own lattice, at 510 eV (570 for vdW-DF2). The free adsorbate is in a box, at Γ with 0.01 eV of smearing. The DFT code's cutoffs are the middle of a smooth edge, and its single points have its search for lower electronic states. The slab's runs have no spin.", "slab": "The slab was cut from the bulk crystal, with 7 atomic layers, and Ta outermost on both sides. The lowest 3 are held at the bulk's places. Its cell has 48 Ta, 48 N and 12 H, and one adsorbate on one side, which is 1.12 per nm².", "search": "The learned potential PET-MAD with D3 and another learned potential proposed poses from 208 starts and 48 further moves. DFT took a few steps in 10 trials, and went on to relax 5. The search was for the whole molecule, and didn't look for its reactions, whose products may lie much lower. Starts were put in contact, so a barrier may lie between the gas and a structure here.", "known_errors": "This sort of face wasn't checked against measurements. On others r²SCAN+rVV10 mostly bound small adsorbates too strongly, with mean errors of 23% for atoms, radicals and CO on bare metals, 31% for other molecules there and 41% on bare conducting compounds. Against the RPA on its own structures, on Cu, Ru, Mo and TiN, r²SCAN+rVV10 bound molecules more strongly by 0.42 eV on average (44%, in 38 cases), and atoms and radicals by 0.45 eV (12%, in 17). rev-vdW-DF2 did so by 21% and 13%. In 70 random cases, two searches that were at least as thorough as this one differed by over 0.05 eV in five (by up to 1.2 eV, or about 50%), and in a sixth only one of them found a minimum with the molecule whole. So a lower structure is missed in a few per cent or more. In 25 cases, 1.3 to 2 times the area moved the energy by 0.02 eV on average (1%), and 0.19 at most. On ten metallic faces two more held layers moved CO's and O's energies by 0.06 eV on average (2%), and by 0.13 at most.", "notes": ["θ-TaN has the structure of WC, and isn't the usual hexagonal phase, ε. Barrier films are mostly cubic or amorphous. The full, ordered layer is an idealised ending."], "adsorption_energy_eV": {"r²SCAN+rVV10": -0.4, "rev-vdW-DF2": -0.34, "vdW-DF2": -0.39}, "agreement": "The 3 functionals agree on the sign. They span 0.06 eV, or 15% of r²SCAN+rVV10's value.", "in_r²SCAN+rVV10": {"geometry": {"about": "A bond here is a distance within 0.4 Å of the sum of two covalent radii, or 0.3 Å with H.", "binding": "No atom of it is within bonding distance of the surface, and it has no ordinary hydrogen bond.", "pair_that_comes_nearest_to_a_bond_ang": {"adsorbate Cl to surface H": 2.76}, "height_of_its_lowest_Cl_over_the_outermost_N_ang": 3.33, "its_most_changed_bonds_free_and_adsorbed_ang": {"Si–Cl": [[2.03, 2.031], [2.03, 2.031], [2.03, 2.03]], "Si–H": [[1.466, 1.466]]}, "largest_move_in_the_slab_but_for_H_ang": {"N": 0.0}, "shortest_distance_to_its_periodic_images_ang": 7.4}, "parts_of_the_energy_eV": {"straining_the_slab": 0.0, "straining_the_adsorbate": 0.0, "joining_the_two_in_those_shapes": -0.4}, "rVV10's_term_within_the_whole_eV": -0.33, "bader_charges_e": {"net_on_the_adsorbate's_atoms": -0.01}, "dipole_of_the_free_adsorbate_debye": 0.76, "work_function_clean_and_covered_eV": [2.97, 2.69], "vibrations": {"about": "Harmonic and unscaled. The slab is fixed. Modes against the surface are rough, and those under 100 cm⁻¹ aren't listed.", "free_per_cm": [2303, 805, 803, 595, 593, 489, 250, 173, 173], "adsorbed_per_cm": [2299, 796, 796, 588, 587, 487, 245, 172, 172], "change_of_zero_point_energy_on_adsorption_eV": 0.01}, "other_relaxed_structures": [{"binding": "Its Si is bonded to 1 N of the surface. It accepts 4 hydrogen bonds. Within the slab 1 Ta–H bond formed.", "closest_bonds": ["adsorbate Si (which had bonds to 3 Cl and 1 H) to surface N (which had bonds to 1 H and 3 Ta), 1.83 Å"], "energy_from_the_same_zero_eV": 0.03}], "structure": {"about": "In Å, from the slab's nearest atom, with z along the outward normal.", "cell_ang": [[10.15, 0.0, 0.0], [-5.075, 8.79, 0.0], [0.0, 0.0, 32.0]], "adsorbate": ["Si -1.71 2.91 3.01", "H -1.70 2.92 4.48", "Cl -3.63 2.86 2.36", "Cl -0.72 1.28 2.33", "Cl -0.81 4.60 2.32"], "nearest_atoms_of_the_slab": ["H 0.00 0.00 0.00", "H -5.09 2.94 0.00", "H 0.00 5.88 0.00", "H -2.55 4.42 0.00", "H -2.55 1.46 0.00", "H 0.01 2.94 0.00", "N -0.01 0.00 -1.01", "N -0.01 5.87 -1.01", "N -5.08 2.93 -1.01", "N -2.55 4.40 -1.01", "N -0.01 2.93 -1.01", "N -2.55 1.47 -1.01"]}}, "as_the_other_functionals_relaxed_it": {"rev-vdW-DF2": {"lattice_longer_by_percent": 0.3, "distance_from_its_Cl_to_H_ang": 2.81}, "vdW-DF2": {"lattice_longer_by_percent": 2.7, "distance_from_its_Cl_to_H_ang": 2.84}}, "orbital_levels_from_the_vacuum_eV": {"about": "An empty level within 1.2 eV of the vacuum is left out.", "r²SCAN+rVV10": {"free_adsorbate": {"highest_filled": -8.33}}}, "runs_below": "They are those on the slab with its adsorbate, and any that ran out of memory. The references' had like inputs, and are left out with their warnings. The first steps were stopped after six on purpose, which the DFT code can call a failure.", "run_times": ["relaxations with a learned potential, and not DFT (113 atoms): 25 s on one shared H100.", "search for poses with the learned potential PET-MAD-S 1.6.0 and D3 (113 atoms): 1,108 s on 16 vCPUs (AMD EPYC).", "r²SCAN+rVV10 first steps from several poses in the DFT code, 3 runs (113 atoms): 566 to 1,498 s each on 8 vCPUs (AMD EPYC, Intel Xeon).", "r²SCAN+rVV10 relaxation, 5 runs (113 atoms): 153 to 322 s each on 8 vCPUs (AMD EPYC, Intel Xeon).", "r²SCAN+rVV10 forces at displaced structures, for vibrations, in the DFT code (113 atoms): 3,509 s on 8 vCPUs (AMD EPYC).", "run in the DFT code that needed more memory, 2 runs: 1,223 to 1,282 s each on 8 vCPUs (AMD EPYC).", "r²SCAN+rVV10 single point (113 atoms): 573 s on 16 vCPUs (Intel Xeon).", "r²SCAN+rVV10 single point, 4 runs (113 atoms): 875 to 1,571 s each on 8 vCPUs (AMD EPYC, Intel Xeon).", "rev-vdW-DF2 relaxation (113 atoms): 690 s on 8 vCPUs (Intel Xeon).", "rev-vdW-DF2 single point (113 atoms): 217 s on 8 vCPUs (AMD EPYC).", "vdW-DF2 relaxation (113 atoms): 1,763 s on 8 vCPUs (Intel Xeon).", "vdW-DF2 single point (113 atoms): 412 s on 8 vCPUs (Intel Xeon)."]}